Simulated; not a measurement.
{"formula": "NaBa2AgH6", "space_group": "Fm-3m", "property": "refractive index and optical absorption", "method": {"name": "r²SCAN by independent particles, moved to HSE06's gap, without excitons, local fields, phonons or spin–orbit coupling", "program": "dft", "known_error": "In our tests on 54 crystals with direct gaps over 1.2 eV, it missed the refractive index measured below the gap by 3% on average, while Abbe numbers were about a quarter too high, and absorption near the edge was often only half the measured."}, "notes": ["The onsets share the error of HSE06's gap. In our tests on 80 compounds of Cu or Ag, HSE06 missed the measured gap by 0.35 eV on average, and was usually too narrow.", "The remaining notes are on the crystal's structure and ground state.", "The gap in r²SCAN is typically 20 to 30% too narrow, by our tests."], "caution": "Some of these results are doubtful; see the notes after them.", "structure": {"cell": {"a": 8.369}, "sites": [["Na", "4a", 0, 0, 0], ["Ba", "8c", 0.25, 0.25, 0.25], ["Ag", "4b", 0.5, 0.5, 0.5], ["H", "24e", 0.26, 0, 0]], "relaxed_in": "r²SCAN", "starting_structure": "a calculated one from the Alexandria database"}, "values": {"refractive_index_at_long_wavelengths": 2.32, "electronic_permittivity": 5.39, "refractive_index_at_589_nm": 2.67, "abbe_number": null, "onset_of_direct_absorption_at_1_per_μm_eV": 1.95, "onset_above_band_gap_eV": 0.1, "onset_of_direct_absorption_at_10_per_μm_eV": 2.86, "direct_absorption_at_589_nm_per_μm": 3.4, "efficiency_of_an_ideal_solar_cell_0.5_μm_thick_by_direct_absorption_percent": 22.3}, "ground_state": {"method": "r²SCAN", "program": "dft", "energy_above_hull_meV_per_atom": 48, "magnetic_order": "none"}, "notes_on_the_results": {"notes": ["Every transition is moved up by 0.44 eV, which makes the least direct gap 1.84 eV, as in HSE06. That is also its band gap.", "The transition across r²SCAN's least direct gap, at X, is forbidden or nearly so: its Kane energy 2|p|²/m is under 0.01 eV. The first transition at that point whose mean Kane energy is 1 eV or more lies 0.08 eV higher.", "Up to 9 eV, the mean ε₂, smoothed by 0.1 eV, has peaks of 9.8 at 3.9 eV and 6.6 at 7.4 eV.", "Light of 589 nm lies above the direct gap, so the index there is the real part of a complex one, which we haven't tested and which can change fast with the wavelength. The index rises by 0.1107 from 656 to 486 nm, for an Abbe number of 15.1, which doesn't count, since the crystal absorbs at or near those wavelengths.", "Sunlight (AM1.5G) offers 18.5 mA/cm² above the band gap of 1.84 eV, of which a film 500 nm thick on a mirror, with no reflection at its front, absorbs 15.7. With only the radiative loss of a perfect absorber with that gap, a film's efficiency would be 22.3%."]}, "run_times": {"this_property": ["HSE06 single point with band energies (10 atoms, 5×5×5 k-mesh, bands at 2 k-points): 29 s on 16 vCPUs (Intel Xeon).", "r²SCAN single point with independent-particle optics (10 atoms, 5×5×5 k-mesh, 69 bands, k·p interpolation between the k-points): 14 s on 4 vCPUs (Intel Xeon).", "r²SCAN single point with independent-particle optics (10 atoms, 5×5×5 k-mesh, 1 k-point for the optics, 24 empty bands): 5 s on 4 vCPUs (Intel Xeon).", "Together these used 9.0 vCPU-minutes."]}}